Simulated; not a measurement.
{"series": "CH3CH(CH2)NC(CH3)NCH(CH3)CH3*, on the clean faces of conductors", "what_changes": "the face", "about": "These values are gathered from the members' own records, and the series may have further members that aren't given here. A pair of members is compared in the methods that have both. The methods disagree on it if two put it in opposite orders, each by more than any stated margin, and it's otherwise too close to tell if one is within that margin. Signs are counted likewise. A percentage is null where the mean size is within the margin. Agreement between methods doesn't show that they're right.", "quantities": [{"quantity": "the energy of 8 CH4(g) + 2 NH3(g) → CH3CH(CH2)NC(CH3)NCH(CH3)CH3* + 11 H2(g), in eV", "methods_and_checks": ["Plane-wave PAW DFT. rev-vdW-DF2 made the structures and vibrations, from starts that learned potentials proposed, and r²SCAN+rVV10, optB88-vdW and RPBE are single points on those structures. optB88-vdW is close kin to rev-vdW-DF2, so their agreement shows little, and RPBE has no dispersion, so it binds large fragments too weakly. A star marks what is adsorbed. Each fragment is alone in its cell on a clean face, where a film that grows is crowded and rough. Energies are electronic, with no zero-point energy unless they say so. Against 9 binding energies of H, O and small molecules on Ru, Rh and Ir, derived from measurements, the mean absolute error was 0.33 eV (29% of the mean size) in rev-vdW-DF2, 0.49 (43%) in r²SCAN+rVV10, 0.33 (29%) in optB88-vdW and 0.29 (25%) in RPBE. In rev-vdW-DF2, all of them were too strong. RPBE's error is mostly that of NH₃ and two alkanes, which it binds too weakly or not at all. In rev-vdW-DF2, 7 differences between them of over 0.2 eV (0.61 on average) were 25% off, and 100% had the right sign. So rev-vdW-DF2 missed our pass mark (0.2 eV and 25%, with differences under 50% off and 85% right in sign). Trends between faces are barely tested. No measured case had a halogen, a precursor or a large ligand, or was on Mo or a compound."], "members": [{"member": "Co(0001)", "rev-vdW-DF2": 5.74, "r²SCAN+rVV10": 6.35, "optB88-vdW": 5.7, "RPBE": 9.85}, {"member": "CoAl(110)", "rev-vdW-DF2": 5.14, "r²SCAN+rVV10": 5.73, "optB88-vdW": 5.1, "RPBE": 9.02}, {"member": "CoSi(100)", "rev-vdW-DF2": 4.93, "r²SCAN+rVV10": 5.66, "optB88-vdW": 4.75, "RPBE": 8.33}, {"member": "NiAl(110)", "rev-vdW-DF2": 6.12, "r²SCAN+rVV10": 6.91, "optB88-vdW": 5.9, "RPBE": 9.49}, {"member": "NiSi(010)", "rev-vdW-DF2": 4.41, "r²SCAN+rVV10": 4.99, "optB88-vdW": 4.27, "RPBE": 7.6}, {"member": "θ-CuAl₂(001)", "rev-vdW-DF2": 5.09, "r²SCAN+rVV10": 6.03, "optB88-vdW": 4.79, "RPBE": 8.0}], "agreement": {"margin": 0.05, "all methods but RPBE": {"on_each_member's_sign": {"agree": 6, "disagree": 0}, "on_each_pair's_order": {"agree": 13, "disagree": 1, "too_close_to_tell": 1}}, "all methods": {"on_each_member's_sign": {"agree": 6, "disagree": 0}, "on_each_pair's_order": {"agree": 12, "disagree": 3}}, "r²SCAN+rVV10 against rev-vdW-DF2": {"on_each_member's_sign": {"agree": 6, "disagree": 0}, "on_each_pair's_order": {"agree": 14, "disagree": 0, "too_close_to_tell": 1}, "mean_difference": 0.707, "mean_absolute_difference_as_percent_of_the_mean_size": 13.5, "mean_absolute_difference_in_changes_between_members_as_percent_of_their_mean_size": 22.8}, "optB88-vdW against rev-vdW-DF2": {"on_each_member's_sign": {"agree": 6, "disagree": 0}, "on_each_pair's_order": {"agree": 13, "disagree": 0, "too_close_to_tell": 2}, "mean_difference": -0.153, "mean_absolute_difference_as_percent_of_the_mean_size": 2.9, "mean_absolute_difference_in_changes_between_members_as_percent_of_their_mean_size": 17.0}, "RPBE against rev-vdW-DF2": {"on_each_member's_sign": {"agree": 6, "disagree": 0}, "on_each_pair's_order": {"agree": 12, "disagree": 2, "too_close_to_tell": 1}, "mean_difference": 3.48, "mean_absolute_difference_as_percent_of_the_mean_size": 66.4, "mean_absolute_difference_in_changes_between_members_as_percent_of_their_mean_size": 73.4}}}]}